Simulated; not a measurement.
{"film": "RuAl", "face": "RuAl(110)", "precursor": "Ru(EtCp)2", "co_reactants": ["Al(CH3CH(CH2)CH3)3"], "abbreviations": {"CH3CH(CH2)CH3": "isobutyl, C4H9", "EtCpH": "1-ethylcyclopentadiene, C7H10", "EtCp": "ethylcyclopentadienyl, C7H9"}, "about": "A calculated cycle of thermal atomic layer deposition (ALD), in growth on one face of the film itself, so it says nothing of nucleation on another material. Its values are calculated, and use a measurement only where they say so. The precursor and the process may never have been tried, and volatility wasn't calculated. * marks an adsorbed species, (g) a gas and (s) a solid. Formulas show which atoms are joined, and no multiple bonds.", "caveat": "In rev-vdW-DF2's tests of this slab with Cl, CO and an adatom, a finer k-mesh than the energies' moved an energy of adsorption by up to 0.007 eV (0.4%), a wider cell (where the site was the same) by 0.01 eV (0.6%), and more held layers by 0.05 eV (2.7%), where the percentages are of those energies' mean size. The clean slab has no moment in rev-vdW-DF2, but r²SCAN+rVV10 has a magnetic state that is 1 meV an atom lower, which isn't used.", "series": ["Thermal ALD on RuAl(110) with Al(CH3CH(CH2)CH3)3, in which the metal's precursor changes", "Thermal ALD on RuAl(110) from Ru(EtCp)2, in which the co-reactant changes", "Thermal ALD from Ru(EtCp)2 and Al(CH3CH(CH2)CH3)3, in which the film or its face changes"], "conditions": "Ru(EtCp)2 at 10 Pa for 2 s, then Al(CH3CH(CH2)CH3)3 at 100 Pa for 10 s, each followed by 5 s in vacuum.", "method": {"slab": "The slab was cut from the crystal at rev-vdW-DF2's lattice (a = 2.993 Å), and is 6.3 Å thick, with its lowest 50% of atoms held and Al and Ru outermost. In rev-vdW-DF2 its surface energy is 42% above that of the lowest face that was tried, (100), at chemical potentials midway between those of the film's equilibria with its two neighbouring solids.", "dft": "Plane-wave PAW DFT in our DFT code. Each adsorbed fragment and each step was calculated alone on a slab about 11 to 14 Å wide. Learned potentials proposed poses and paths, and rev-vdW-DF2 gave the structures and the adsorbates' harmonic vibrations. r²SCAN+rVV10, optB88-vdW and RPBE are single points on those. optB88-vdW is close kin to rev-vdW-DF2, so their agreement shows little. RPBE has no dispersion, and can leave a molecule unbound on those structures, which acts as a false barrier to its landing, so its kinetics means little for bulky precursors.", "network": "The steps were listed by rule: the loss of each ligand, the scissions of small fragments, chosen transfers of H and of ligands, and the ways to volatile products. A step outside that list may be faster. A metal complex or silane that any of our cycles doses is taken only in the pose in which it lands, even where a step makes it on the face. Some have a form that is lower by 0.2 to about 2 eV, so such a step can be far too slow. A larger ligand breaks down only by the one or two routes that a rough search with the learned potential PET-MAD found easiest, and takes H in one order. That choice matters: for one Ru precursor, adding other cycles' carbon fragments cut the growth 7 to 600 times, and the precursor's own deposition thousands of times. The co-reactant by itself runs on all this cycle's steps, which depend on the precursor's ligands, so its own deposit, and whether growth counts as self-limited, can differ greatly between cycles on one face.", "rates": "Harmonic transition-state theory, on the adsorbates' own modes less a saddle's lowest, with those under 50 cm⁻¹ raised to that, and ideal gases with their full entropy. There's no tunnelling, and equivalent paths count once. Diffusion and a molecule's landing in its adsorbed state are assumed to have no barrier. An atom joins or leaves a solid, with no barrier, as a bare adatom. On a flat face a lone one usually lies well above the solid, so the last ligand may leave more easily at a real step or island. A metal atom can also do so with one of the face's O, as at a kink, and in a further run with one halogen. Either can give etching, which may or may not be real. Where DFT's layers of a compound film's own elements, or of Al or Zn, gather into islands, atoms also pass straight between those and the solids, which can speed etching as well as growth, though a step's values are a lone adatom's. Other atoms first have to leave theirs.", "simulation": "Our own mean-field rate equations, with 15 sites a nm² and nothing fitted to measurements, ran from the clean face for up to 100 cycles. Residues can go on building up for thousands, so even a growth that isn't marked as still changing may later fall, or stop. By-products never return, one with a metal, Si or B but no C or H leaves no faster than its vapour pressure in that functional allows (where it isn't also a reactant, and the calculated solids and 100 Pa of O2 can make it up; RPBE's is often many powers of ten above the others', and can give false etching), and the face keeps its structure. In a cycle, residues stay on top and block the face, and a solid that their chemical potentials favour is only noted. The precursor was also run by itself, on the steps that all its cycles on this face share, and once more with its metal's carbides, nitrides, oxides and phosphides free to grow and one atomic layer of the film within reach. Any carbon of its own can also become graphite, with no barrier, in a third such run, and in no other. In those three its own O, and its N except on a nitride, are crowded as its other fragments are. No other solid has a surface of its own, so the model can miss the growth of an oxide that ends a real window. The cycles ended sooner only where they repeated exactly, or were very slow to integrate. Any others are marked as still changing if their deposit varied by over 5% plus 0.005 atoms a nm² in the last 30, unless they swing. A swing's mean can depend on the time steps. The metal and each calculated compound of the film's two elements can grow, with no barrier to nucleation or to mixing, though a bare metal atom reaches a compound only through its pure solid, and one atomic layer of the earlier film can react in each cycle, or in the whole of a reactant's run by itself. Many windows rest on that depth. Bare foreign adatoms that are under 1e-20 a site name no solid, unless the face also holds islands of them, or bare carbon chains.", "crowding": "A fragment's binding weakens as in DFT's layers of it, or of one with the same two or more atoms other than H, and steeply beyond the densest, which a small cell can make too sharp for a large ligand. Any other, and NH3, is raised by the layer's spreading pressure times its van der Waals footprint, and if it's volatile by at most its binding. Any attraction in DFT's layers is left out, unless single atoms gather into islands. A gas with a calculated vapour pressure counts as volatile above 1e-4 Pa, a sharp switch that can itself start or stop the growth. Only this cycle's own layers lend their curves, so another cycle on this face may crowd the same fragment differently. A molecule that may lie on top of the layer takes almost no room, so one that evaporates slowly can pile up past a layer. A metal complex's saddle is raised as its reactants are, and any other by the mean of its two sides. There are no hydrogen bonds between unlike species, so NH3 and H2O are hindered too much. In 5678 of our rev-vdW-DF2 calculations of a fragment or a saddle in a layer of another, made after this rule was chosen, the mean rise was 0.52 eV, and 0.80 eV by this rule, whose mean error was 0.50 eV (77% of the rises' mean size). 40% of those layers were of O, CO, Cl or F, and 75% on pure metals. A full layer can jam, since a step's products need their whole size in it, which can give a false lack of growth. Growth can be very sensitive to those sizes: making one residue 7% smaller cut one cycle's a hundredfold, and giving fragments that differ only in H their own sizes, in place of one, moved some onsets by over 200 K, in several functionals alike. The model also assumes that H crowds only H, that bare metal atoms crowd only each other, that a co-reactant's own O, N, halogen, Si, B, Al or Zn species crowd only each other (but for O beside a halide or oxide precursor), and that all the rest crowd each other. In DFT's layers those groups do crowd each other. The assumption stands in for a real layer's defects and for reactions on top of it, so the groups' amounts can add up to more than a real face holds. One further run has a single group. Where a layer was calculated in two cells, and its lone fragment binds more strongly in the wider one than in the narrower, that gain is left out, as is any smaller repulsion."}, "checks_against_measurements": ["This model missed our pass mark against published processes (70% of each outcome right, and temperatures within 50 K, better than guessing their median and 75% in order). So did an earlier version, whose cases guided its changes. It ran at its own doses, on flat faces, and is fitted to no case, but wasn't built blind to any. Growth counted, self-limited or not, at any temperature that the paper tried, unless one foreign solid stayed favoured. The figures are rev-vdW-DF2's. Its new cases are too few for a pass. Of 6 processes that grew the metal, it grew it in 3, but all of those are just old cases with one more dose. In 6 that grew an oxide or a nitride, it grew no metal, but nothing else either. For 7 precursors, its temperatures of decomposition were a mean 219 K from the published ones (42% of the absolute temperature; +162 K with its sign), or 120 K (23%; +40 K) if their carbon can become graphite, against 85 K for guessing their median. Many of the published ones are only upper bounds, and one is disputed. On the old cases, which are no test of the changes, it grew the metal in 19 of the 24 that did (RPBE in 4, and rev-vdW-DF2 in 2 if every adsorbate crowds every other), and wrongly in 3 of the 11 that didn't. It was off by 78 K (16%; +58 K) in 18 lowest reported temperatures of growth, against 47 K for guessing, and by 267 K (50%; +255 K) in 8 of decomposition, or 126 K (24%; +37 K) with graphite, against 86 K. Temperatures outside 50 to 650 °C count as those ends, and without graphite 9 of the 15 precursors didn't decompose below 650 °C. Most of the processes that grew the metal burn the ligands of Ru, Rh or Ir, and none confirms the model's growth from a chloride, or of a silicide or an aluminide.", "The model also missed our pass mark on published processes for Co, Cu, Ni, Pt, W and four nitrides, with no silicide or aluminide among them. They were listed beforehand, but the model was then changed after runs on closely related cycles, and a few weren't calculated. In rev-vdW-DF2 it grew the metal in 13 of 15 that did (7 if every adsorbate crowds every other, and 4 in RPBE), though two of those were only a Cu precursor's own decomposition. The count stayed at 13 until more of nitrogen's steps were added, which made it 14, but that came after these results had been seen, so the gain is no test. It grew the metal in just 2 of 12 more that had been set aside as poorer tests. It grew a conducting nitride in 2 of 10 that did, and only from 450 °C. Of 28 that gave an oxide, another nitride or nothing, it wrongly grew the conductor in 11 (4 with that crowding), and nothing in 14. With O₂ or O₃ as the only co-reactant, all 12 processes of Co, Cu, Ni and W really gave oxides, but it gave the metal in 7. It was off by a mean 122 K (23% of the absolute temperature; +89 K with its sign) in 11 lowest reported temperatures of growth, most of all on the nitrides, against 79 K for guessing their median. In 11 temperatures of decomposition, many only bounds and none on Cu or Ni, it was off by 264 K (51%; +264 K), or 135 K (26%; +84 K) with graphite, against 66 K. Those figures count as 650 °C the 2 that didn't grow below that, and the 7 that didn't decompose (1 with graphite).", "Against the tabulated enthalpies of 26 whole reactions of 12 precursors (halides, carbonyls and RuO₄), for each molecule of precursor, the mean absolute error was 1.57 eV (47% of the mean size) in rev-vdW-DF2, 1.59 (47%) in r²SCAN+rVV10, 1.94 (57%) in optB88-vdW and 1.76 (52%) in RPBE. Every one was too far uphill in every method, so the methods' spread doesn't show this error. VASP repeated three of them in all but RPBE, and was a further 0.05 to 0.36 eV uphill (2% to 13% of the error). In rev-vdW-DF2, 93 differences between them of over 0.3 eV (5.1 on average) were 15% off, and 95% had the right sign. So rev-vdW-DF2 missed our pass mark (0.5 eV and 15%). For 3 that burn two precursors' ligands, the mean absolute error was 5.53 eV (8.9% of the mean size) in rev-vdW-DF2, 4.46 (7.1%) in r²SCAN+rVV10, 5.67 (9.1%) in optB88-vdW and 4.88 (7.8%) in RPBE. So rev-vdW-DF2 missed our pass mark (the same).", "Against 15 barriers of small molecules on Ru, Rh, Ir and NiAl, derived from measurements (three are those of functionals that match molecular beams, one of them RPBE), the mean absolute error was 0.41 eV (46% of the mean size) in rev-vdW-DF2, 0.50 (55%) in r²SCAN+rVV10, 0.35 (39%) in optB88-vdW and 0.16 (18%) in RPBE. On average rev-vdW-DF2 put the 7 from the gas 0.56 eV (77%) too low, the 5 splittings on the surface 0.29 eV (31%) too low and the 3 recombinations 0.28 eV (22%) too high. In rev-vdW-DF2, 29 differences between them of over 0.2 eV (0.87 on average) were 58% off, and 86% had the right sign. So rev-vdW-DF2 missed our pass mark (0.2 eV and 25%, with differences under 50% off and 85% right in sign). RPBE met it. Trends between faces are barely tested. No measured case had a halogen, a precursor or a large ligand, or was on Mo or a silicide.", "Against 9 binding energies of H, O and small molecules on Ru, Rh and Ir, derived from measurements, the mean absolute error was 0.33 eV (29% of the mean size) in rev-vdW-DF2, 0.49 (43%) in r²SCAN+rVV10, 0.33 (29%) in optB88-vdW and 0.29 (25%) in RPBE. In rev-vdW-DF2, all of them were too strong. RPBE's error is mostly that of NH₃ and two alkanes, which it binds too weakly or not at all. In rev-vdW-DF2, 7 differences between them of over 0.2 eV (0.61 on average) were 25% off, and 100% had the right sign. So rev-vdW-DF2 missed our pass mark (0.2 eV and 25%, with differences under 50% off and 85% right in sign). Trends between faces are barely tested. No measured case had a halogen, a precursor or a large ligand, or was on Mo or a compound."], "this_network": {"fragments": 79, "steps": {"with a saddle": 95, "with no saddle on their lowest proposed path": 1, "with an estimated top": 2}, "layers": 10}, "how_steps_are_given": "Each functional's list is the reaction energy and the barrier (electronic, in eV), and log10 of the rate constant per second at 200, 300 and 400 °C. All are for the bare face, and count from reactants that lie apart, so crowding changes them. A rate is the constant times each reactant's coverage, and a landing's is for one site at its dose's pressure. The bonds and the prefactor are rev-vdW-DF2's, and the prefactor goes with the electronic barrier at 300 °C. The lists of fastest steps rank only scissions, chosen transfers and desorption, and not additions or most other reverse steps, which may be faster.", "cycle": {"simulation": "rev-vdW-DF2's at 400 °C", "outcome": "no growth of RuAl, with solid C favoured", "route": "A closed route for one unit of film, which doesn't run at any useful rate. It's pieced together from the commonest steps in any of that simulation's cycles, with a preference for taking up a co-reactant and for ordinary by-products.", "net": {"reaction": "Al(CH3CH(CH2)CH3)3(g) + Ru(EtCp)2(g) → RuAl(s) + 3 CH3C(CH2)CH3(g) + 14/3 CH3CCH(g) + 7/6 H2(g)", "electronic energy, and free energy at 200, 300 and 400 °C with each gas at 1 bar, in eV": {"rev-vdW-DF2": [9.26, 2.83, 1.65, 0.48], "r²SCAN+rVV10": [9.86, 3.43, 2.25, 1.08], "optB88-vdW": [9.07, 2.64, 1.46, 0.29], "RPBE": [7.3, 0.87, -0.31, -1.48]}, "agreement": "The functionals disagree on the sign at 300 °C, where they differ by up to 2.56 eV, or 181% of its mean size.", "by_other_methods": {"about": "Enthalpy at 298 K, partly from measurement. The gases and the solid's free atoms are in each method, in Gaussians, with rev-vdW-DF2's vibrations. The atoms condense by their elements' measured enthalpies of sublimation (CRC Handbook, 2000), and a compound forms from its elements in rev-vdW-DF2. It has no spin–orbit coupling, whose lowering of a heavy atom would put deposition further downhill. No rate or simulation uses it. Against the tabulated enthalpies of 12 reductions of gaseous halides and oxides by H₂, the mean absolute error was 0.46 eV (20% of the mean size) in ωB97M-V, 0.55 (23%) in ωB97M(2) and 0.35 (15%) in CCSD(T). So ωB97M-V missed our pass mark (0.5 eV and 15%). On the 26 reactions by which the slabs' methods were checked, the mean absolute error was 0.72 eV (21% of the mean size) in ωB97M-V, 0.85 (25%) in ωB97M(2) and 0.32 (9.4%) in CCSD(T). On the 3 that burn ligands, the mean absolute error was 1.68 eV (2.7% of the mean size) in ωB97M-V, 1.68 (2.7%) in ωB97M(2) and 0.32 (2.1%) in CCSD(T) (on the 1 that gave a value). No scored case had Rh or Ir.", "enthalpy_at_25_°C_eV": {"CCSD(T)": 8.64, "ωB97M-V": 8.65, "ωB97M(2)": 9.27}}}, "doses": [{"dose": "Ru(EtCp)2", "sum": "Ru(EtCp)2(g) + Al* + 41/4 CCCC* → RuAl(s) + 65/12 CCHC(CC)CC* + 41/12 CCHCHCHC* + 7/6 H2(g)", "steps": [{"step": "Ru(EtCp)2(g) → Ru(EtCp)2*", "rev-vdW-DF2": [-1.3, 0.0, 3.7, 3.6, 3.6], "r²SCAN+rVV10": [-1.5, 0.0, 3.7, 3.6, 3.6], "optB88-vdW": [-1.35, 0.0, 3.7, 3.6, 3.6], "RPBE": [0.49, 0.49, -6.4, -5.5, -4.8]}, {"step": "Ru(EtCp)2* → Ru(cyclo[C(CH2CH2)CHCHCHCH])(EtCp)* + H*", "rev-vdW-DF2": [-1.45, 0.7, 6.2, 7.3, 8.0], "r²SCAN+rVV10": [-1.72, 0.69, 6.3, 7.4, 8.1], "optB88-vdW": [-1.18, 0.8, 5.1, 6.4, 7.2], "RPBE": [-0.35, 1.01, 2.9, 4.6, 5.7], "bonds_at_the_saddle": "C–H 1.61 Å", "log10_prefactor": 13.4}, {"step": "Ru(cyclo[C(CH2CH2)CHCHCHCH])(EtCp)* → Ru(EtCp)* + cyclo[C(CH2CH2)CHCHCHCH]*", "rev-vdW-DF2": [-0.63, 0.61, 6.7, 7.9, 8.7], "r²SCAN+rVV10": [-0.7, 0.68, 5.9, 7.3, 8.2], "optB88-vdW": [-0.63, 0.56, 7.2, 8.3, 9.1], "RPBE": [-0.8, 0.59, 6.9, 8.1, 8.9], "bonds_at_the_saddle": "Ru–C 2.72 Å", "log10_prefactor": 13.3}, {"step": "Ru(EtCp)* → Ru(cyclo[C(CH2CH2)CHCHCHCH])* + H*", "rev-vdW-DF2": [0.04, 0.64, 6.7, 7.7, 8.4], "r²SCAN+rVV10": [-0.17, 0.63, 6.9, 7.8, 8.5], "optB88-vdW": [0.26, 0.75, 5.6, 6.8, 7.6], "RPBE": [0.46, 0.84, 4.6, 5.9, 6.9], "bonds_at_the_saddle": "C–H 1.59 Å", "log10_prefactor": 13.3}, {"step": "Ru(cyclo[C(CH2CH2)CHCHCHCH])* → Ru* + cyclo[C(CH2CH2)CHCHCHCH]*", "note": "Its top is the highest of several saddles.", "rev-vdW-DF2": [0.65, 1.47, -2.3, 0.4, 2.4], "r²SCAN+rVV10": [0.75, 1.71, -4.8, -1.6, 0.6], "optB88-vdW": [0.7, 1.33, -0.8, 1.7, 3.5], "RPBE": [0.97, 1.65, -4.3, -1.2, 1.0], "bonds_at_the_saddle": "Ru–C 2.96 Å", "log10_prefactor": 13.4}, {"step": "cyclo[C(CH2CH2)CHCHCHCH]* → cyclo[C(CHCH2)CHCHCHCH]* + H*", "times": "2", "rev-vdW-DF2": [-0.67, 0.23, 11.5, 11.8, 11.9], "r²SCAN+rVV10": [-0.78, 0.17, 12.2, 12.3, 12.4], "optB88-vdW": [-0.59, 0.32, 10.5, 10.9, 11.2], "RPBE": [-0.57, 0.31, 10.7, 11.0, 11.3], "bonds_at_the_saddle": "C–H 1.42 Å", "log10_prefactor": 13.8}, {"step": "cyclo[C(CHCH2)CHCHCHCH]* → cyclo[C(CHCH)CHCHCHCH]* + H*", "times": "2", "rev-vdW-DF2": [-0.21, 0.23, 11.6, 11.9, 12.1], "r²SCAN+rVV10": [-0.25, 0.25, 11.4, 11.7, 12.0], "optB88-vdW": [-0.18, 0.28, 11.2, 11.5, 11.8], "RPBE": [-0.18, 0.26, 11.3, 11.6, 11.9], "bonds_at_the_saddle": "C–H 1.57 Å", "log10_prefactor": 13.9}, {"step": "cyclo[C(CHCH)CHCHCHCH]* → cyclo[C(CHC)CHCHCHCH]* + H*", "times": "2", "rev-vdW-DF2": [-0.06, 0.59, 8.2, 9.0, 9.7], "r²SCAN+rVV10": [-0.18, 0.51, 9.0, 9.7, 10.3], "optB88-vdW": [-0.02, 0.68, 7.1, 8.2, 9.0], "RPBE": [-0.02, 0.64, 7.6, 8.6, 9.3], "bonds_at_the_saddle": "C–H 1.44 Å", "log10_prefactor": 14.2}, {"step": "cyclo[C(CHC)CHCHCHCH]* → cyclo[C(CC)CHCHCHCH]* + H*", "times": "2", "rev-vdW-DF2": [0.04, 0.75, 6.2, 7.4, 8.3], "r²SCAN+rVV10": [-0.11, 0.71, 6.6, 7.7, 8.5], "optB88-vdW": [0.11, 0.8, 5.7, 7.0, 7.9], "RPBE": [0.13, 0.82, 5.4, 6.8, 7.7], "bonds_at_the_saddle": "C–H 1.67 Å", "log10_prefactor": 14.0}, {"step": "cyclo[C(CC)CHCHCHCH]* → cyclo[C(CC)CCHCHCH]* + H*", "times": "2", "rev-vdW-DF2": [0.0, 0.57, 8.2, 9.1, 9.7], "r²SCAN+rVV10": [-0.19, 0.46, 9.4, 10.0, 10.5], "optB88-vdW": [0.06, 0.63, 7.6, 8.6, 9.3], "RPBE": [-0.01, 0.54, 8.5, 9.3, 9.9], "bonds_at_the_saddle": "C–H 1.59 Å", "log10_prefactor": 14.1}, {"step": "CCCC* + H* → CCHCC*", "times": "41/6", "rev-vdW-DF2": [-0.18, 0.91, 3.3, 5.0, 6.2], "r²SCAN+rVV10": [-0.07, 1.01, 2.3, 4.2, 5.5], "optB88-vdW": [-0.24, 0.92, 3.3, 5.0, 6.2], "RPBE": [-0.33, 0.9, 3.5, 5.2, 6.4], "bonds_at_the_saddle": "C–H 1.51 Å", "log10_prefactor": 13.1}, {"step": "CCCC* → CCC* + C*", "times": "41/12", "rev-vdW-DF2": [-0.07, 1.28, 0.2, 2.5, 4.1], "r²SCAN+rVV10": [-0.18, 1.29, 0.1, 2.4, 4.1], "optB88-vdW": [-0.06, 1.31, -0.1, 2.2, 3.9], "RPBE": [-0.12, 1.23, 0.7, 2.9, 4.5], "bonds_at_the_saddle": "C–C 1.96 Å", "log10_prefactor": 13.7}, {"step": "CCC* → C2* + C*", "times": "41/12", "rev-vdW-DF2": [-0.3, 1.0, 2.8, 4.6, 5.9], "r²SCAN+rVV10": [-0.37, 1.02, 2.6, 4.4, 5.7], "optB88-vdW": [-0.32, 1.0, 2.7, 4.6, 5.9], "RPBE": [-0.2, 1.02, 2.6, 4.4, 5.7], "bonds_at_the_saddle": "C–C 1.98 Å", "log10_prefactor": 13.4}, {"step": "CCHCC* + C* → CCHCCC*", "times": "41/6", "rev-vdW-DF2": [0.47, 1.5, -3.0, -0.2, 1.7], "r²SCAN+rVV10": [0.58, 1.62, -4.3, -1.3, 0.8], "optB88-vdW": [0.43, 1.52, -3.2, -0.4, 1.6], "RPBE": [0.45, 1.5, -3.0, -0.2, 1.7], "bonds_at_the_saddle": "C–C 1.95 Å", "log10_prefactor": 13.0}, {"step": "2 H* → H2*", "times": "7/6", "rev-vdW-DF2": [0.52, 0.54, 7.8, 8.9, 9.7], "r²SCAN+rVV10": [0.66, 0.67, 6.3, 7.7, 8.7], "optB88-vdW": [0.5, 0.53, 8.0, 9.1, 9.9], "RPBE": [0.49, 0.51, 8.1, 9.2, 10.0], "bonds_at_the_saddle": "H–H 1.18 Å", "log10_prefactor": 13.7}, {"step": "H2* → H2(g)", "times": "7/6", "rev-vdW-DF2": [0.78, 0.78, 6.4, 7.8, 8.7], "r²SCAN+rVV10": [0.94, 0.94, 4.7, 6.4, 7.5], "optB88-vdW": [0.69, 0.69, 7.4, 8.6, 9.4], "RPBE": [0.56, 0.56, 8.7, 9.7, 10.4], "log10_prefactor": 14.7}, {"step": "Ru* → Ru(s)", "reaction_energy_eV": {"rev-vdW-DF2": -1.53, "r²SCAN+rVV10": -1.58, "optB88-vdW": -1.46, "RPBE": -1.42}}, {"step": "Ru(s) + Al* → RuAl(s)", "reaction_energy_eV": {"rev-vdW-DF2": -0.38, "r²SCAN+rVV10": -0.54, "optB88-vdW": -0.37, "RPBE": -0.63}}, {"step": "cyclo[C(CC)CCHCHCH]* → CCHCHCHCCC*", "times": "41/12", "rev-vdW-DF2": [0.16, 1.02, 4.0, 5.8, 7.1], "r²SCAN+rVV10": [0.25, 1.14, 2.7, 4.7, 6.2], "optB88-vdW": [-0.01, 0.93, 5.0, 6.6, 7.7], "RPBE": [-0.07, 1.08, 3.4, 5.3, 6.6], "bonds_at_the_saddle": "C–C 2.06 Å", "log10_prefactor": 14.8}, {"step": "CCHCHCHCCC* → CCHCHCHC* + C2*", "times": "41/12", "rev-vdW-DF2": [-0.27, 0.66, 6.4, 7.5, 8.4], "r²SCAN+rVV10": [-0.36, 0.67, 6.3, 7.5, 8.3], "optB88-vdW": [-0.27, 0.71, 5.9, 7.1, 8.0], "RPBE": [-0.12, 0.73, 5.7, 6.9, 7.9], "bonds_at_the_saddle": "C–C 1.90 Å", "log10_prefactor": 13.4}, {"step": "CCHCCC* + C2* → CCHC(CC)CC*", "times": "41/6", "rev-vdW-DF2": [-0.3, 0.88, 3.3, 4.9, 6.0], "r²SCAN+rVV10": [-0.26, 1.0, 2.0, 3.9, 5.1], "optB88-vdW": [-0.21, 0.95, 2.6, 4.3, 5.5], "RPBE": [-0.27, 0.89, 3.2, 4.8, 5.9], "bonds_at_the_saddle": "C–C 2.29 Å", "log10_prefactor": 12.6}, {"step": "CCHC(CC)CC* + H* → CHCHC(CC)CC*", "times": "17/12", "rev-vdW-DF2": [0.23, 0.55, 7.3, 8.5, 9.2], "r²SCAN+rVV10": [0.34, 0.78, 4.8, 6.4, 7.5], "optB88-vdW": [0.14, 0.47, 8.2, 9.1, 9.8], "RPBE": [0.17, 0.52, 7.7, 8.7, 9.4], "bonds_at_the_saddle": "C–H 1.54 Å", "log10_prefactor": 13.3}, {"step": "CHCHC(CC)CC* → cyclo[C(CC)CCCHCH]*", "times": "17/12", "rev-vdW-DF2": [-0.77, 0.7, 5.4, 6.7, 7.7], "r²SCAN+rVV10": [-0.79, 0.86, 3.7, 5.3, 6.5], "optB88-vdW": [-0.76, 0.69, 5.5, 6.8, 7.8], "RPBE": [-0.79, 0.69, 5.5, 6.8, 7.8], "bonds_at_the_saddle": "C–C 1.94 Å", "log10_prefactor": 12.9}, {"step": "cyclo[C(CC)CCCHCH]* + H* → cyclo[C(CC)CCHCHCH]*", "times": "17/12", "rev-vdW-DF2": [-0.09, 0.86, 4.1, 5.7, 6.8], "r²SCAN+rVV10": [0.08, 0.97, 2.9, 4.7, 6.0], "optB88-vdW": [-0.17, 0.83, 4.4, 6.0, 7.1], "RPBE": [-0.26, 0.83, 4.3, 5.9, 7.0], "bonds_at_the_saddle": "C–H 1.58 Å", "log10_prefactor": 13.2}]}, {"dose": "Al(CH3CH(CH2)CH3)3", "sum": "Al(CH3CH(CH2)CH3)3(g) + 65/12 CCHC(CC)CC* + 41/12 CCHCHCHC* → Al* + 3 CH3C(CH2)CH3(g) + 14/3 CH3CCH(g) + 41/4 CCCC*", "steps": [{"step": "Al(CH3CH(CH2)CH3)3(g) → Al(CH3CH(CH2)CH3)3*", "rev-vdW-DF2": [-2.67, 0.0, 4.8, 4.7, 4.7], "r²SCAN+rVV10": [-3.06, 0.0, 4.8, 4.7, 4.7], "optB88-vdW": [-2.66, 0.0, 4.8, 4.7, 4.7], "RPBE": [-0.14, 0.0, -0.3, -0.6, -0.8]}, {"step": "Al(CH3CH(CH2)CH3)3* → Al(CH3CH(CH2)CH3)2* + CH3CH(CH2)CH3*", "rev-vdW-DF2": [-0.38, 0.17, 12.3, 12.6, 12.8], "r²SCAN+rVV10": [-0.48, 0.23, 11.7, 12.1, 12.3], "optB88-vdW": [-0.22, 0.18, 12.2, 12.5, 12.7], "RPBE": [-0.51, 0.1, 13.0, 13.1, 13.1], "bonds_at_the_saddle": "Al–C 3.21 Å", "log10_prefactor": 14.0}, {"step": "Al(CH3CH(CH2)CH3)2* → Al(CH3CH(CH2)CH3)* + CH3CH(CH2)CH3*", "rev-vdW-DF2": [-0.33, 0.16, 10.6, 10.9, 11.1], "r²SCAN+rVV10": [-0.42, 0.17, 10.4, 10.7, 11.0], "optB88-vdW": [-0.2, 0.14, 10.7, 11.0, 11.2], "RPBE": [-0.42, 0.14, 10.7, 11.0, 11.2], "bonds_at_the_saddle": "Al–C 2.50 Å", "log10_prefactor": 12.3}, {"step": "Al(CH3CH(CH2)CH3)* → Al* + CH3CH(CH2)CH3*", "rev-vdW-DF2": [0.07, 0.85, 3.9, 5.4, 6.4], "r²SCAN+rVV10": [0.02, 0.93, 3.0, 4.6, 5.8], "optB88-vdW": [0.25, 0.93, 3.0, 4.6, 5.8], "RPBE": [0.7, 1.26, -0.5, 1.7, 3.3], "bonds_at_the_saddle": "Al–C 2.51 Å", "log10_prefactor": 12.8}, {"step": "CH3CH(CH2)CH3* → CH3C(CH2)CH3* + H*", "times": "3", "rev-vdW-DF2": [-0.44, 0.09, 13.0, 13.0, 13.1], "r²SCAN+rVV10": [-0.46, 0.09, 12.9, 13.0, 13.0], "optB88-vdW": [-0.42, 0.11, 12.7, 12.8, 12.9], "RPBE": [-0.34, 0.13, 12.5, 12.6, 12.7], "bonds_at_the_saddle": "C–H 1.53 Å", "log10_prefactor": 13.8}, {"step": "CH3C(CH2)CH3* → CH3C(CH2)CH3(g)", "times": "3", "rev-vdW-DF2": [1.28, 1.28, 4.2, 6.5, 8.1], "r²SCAN+rVV10": [1.46, 1.46, 2.3, 4.9, 6.8], "optB88-vdW": [1.2, 1.2, 5.0, 7.2, 8.7], "RPBE": [0.19, 0.19, 13.0, 13.1, 13.1], "log10_prefactor": 17.8}, {"step": "CCHC(CC)CC* → CCHCCC* + C2*", "times": "53/6", "rev-vdW-DF2": [0.3, 1.18, 1.3, 3.4, 4.9], "r²SCAN+rVV10": [0.26, 1.25, 0.5, 2.8, 4.4], "optB88-vdW": [0.21, 1.15, 1.6, 3.7, 5.2], "RPBE": [0.27, 1.16, 1.5, 3.6, 5.1], "bonds_at_the_saddle": "C–C 2.29 Å", "log10_prefactor": 13.8}, {"step": "CCHCCC* → CCHCC* + C*", "times": "53/6", "rev-vdW-DF2": [-0.47, 1.03, 2.3, 4.2, 5.5], "r²SCAN+rVV10": [-0.58, 1.04, 2.3, 4.1, 5.5], "optB88-vdW": [-0.43, 1.08, 1.8, 3.7, 5.1], "RPBE": [-0.45, 1.06, 2.1, 4.0, 5.3], "bonds_at_the_saddle": "C–C 1.95 Å", "log10_prefactor": 13.3}, {"step": "CCHCC* → CCCC* + H*", "times": "53/6", "rev-vdW-DF2": [0.18, 1.1, 2.6, 4.4, 5.7], "r²SCAN+rVV10": [0.07, 1.08, 2.8, 4.6, 5.8], "optB88-vdW": [0.24, 1.15, 2.0, 3.9, 5.3], "RPBE": [0.33, 1.23, 1.2, 3.2, 4.7], "bonds_at_the_saddle": "C–H 1.51 Å", "log10_prefactor": 14.0}, {"step": "2 C* → C2*", "times": "2/3", "rev-vdW-DF2": [0.73, 1.85, -7.6, -4.2, -1.8], "r²SCAN+rVV10": [0.88, 2.01, -9.4, -5.6, -3.0], "optB88-vdW": [0.63, 1.83, -7.5, -4.1, -1.7], "RPBE": [0.8, 2.12, -10.5, -6.5, -3.8], "bonds_at_the_saddle": "C–C 1.94 Å", "log10_prefactor": 12.0}, {"step": "CCHCHCHC* + C2* → CCHCHCHCCC*", "times": "41/12", "rev-vdW-DF2": [0.27, 0.94, 3.2, 4.9, 6.1], "r²SCAN+rVV10": [0.36, 1.03, 2.2, 4.1, 5.4], "optB88-vdW": [0.27, 0.97, 2.8, 4.6, 5.8], "RPBE": [0.12, 0.85, 4.0, 5.6, 6.7], "bonds_at_the_saddle": "C–C 1.90 Å", "log10_prefactor": 13.1}, {"step": "CCHCHCHCCC* → cyclo[C(CC)CCHCHCH]*", "times": "41/12", "rev-vdW-DF2": [-0.16, 0.86, 4.3, 5.8, 6.9], "r²SCAN+rVV10": [-0.25, 0.89, 3.9, 5.5, 6.6], "optB88-vdW": [0.01, 0.94, 3.4, 5.1, 6.3], "RPBE": [0.07, 1.15, 1.2, 3.2, 4.7], "bonds_at_the_saddle": "C–C 2.06 Å", "log10_prefactor": 13.4}, {"step": "cyclo[C(CC)CCHCHCH]* → cyclo[C(CC)CCCHCH]* + H*", "times": "41/12", "rev-vdW-DF2": [0.09, 0.95, 4.7, 6.2, 7.3], "r²SCAN+rVV10": [-0.08, 0.89, 5.3, 6.7, 7.7], "optB88-vdW": [0.17, 1.0, 4.1, 5.8, 6.9], "RPBE": [0.26, 1.09, 3.1, 4.9, 6.2], "bonds_at_the_saddle": "C–H 1.58 Å", "log10_prefactor": 14.5}, {"step": "cyclo[C(CC)CCCHCH]* → CHCHC(CC)CC*", "times": "41/12", "rev-vdW-DF2": [0.77, 1.46, -1.5, 1.2, 3.0], "r²SCAN+rVV10": [0.79, 1.65, -3.4, -0.5, 1.6], "optB88-vdW": [0.76, 1.44, -1.2, 1.4, 3.2], "RPBE": [0.79, 1.48, -1.6, 1.1, 2.9], "bonds_at_the_saddle": "C–C 1.94 Å", "log10_prefactor": 14.1}, {"step": "CHCHC(CC)CC* → CCHC(CC)CC* + H*", "times": "41/12", "rev-vdW-DF2": [-0.23, 0.32, 11.1, 11.6, 11.9], "r²SCAN+rVV10": [-0.34, 0.44, 9.8, 10.5, 11.0], "optB88-vdW": [-0.14, 0.33, 11.0, 11.5, 11.8], "RPBE": [-0.17, 0.34, 10.9, 11.4, 11.7], "bonds_at_the_saddle": "C–H 1.54 Å", "log10_prefactor": 14.4}, {"step": "C2* + C* → CCC*", "times": "73/12", "rev-vdW-DF2": [0.3, 1.3, -0.9, 1.5, 3.2], "r²SCAN+rVV10": [0.37, 1.39, -1.9, 0.7, 2.5], "optB88-vdW": [0.32, 1.32, -1.2, 1.3, 3.0], "RPBE": [0.2, 1.22, -0.1, 2.1, 3.7], "bonds_at_the_saddle": "C–C 1.98 Å", "log10_prefactor": 12.9}, {"step": "CCC* + H* → CHCC*", "times": "14/3", "rev-vdW-DF2": [-0.17, 0.74, 5.5, 6.9, 7.9], "r²SCAN+rVV10": [-0.06, 0.83, 4.5, 6.1, 7.2], "optB88-vdW": [-0.23, 0.75, 5.4, 6.8, 7.8], "RPBE": [-0.24, 0.74, 5.5, 6.9, 7.9], "bonds_at_the_saddle": "C–H 1.55 Å", "log10_prefactor": 13.4}, {"step": "CHCC* + H* → CH2CC*", "times": "14/3", "rev-vdW-DF2": [0.17, 0.64, 6.0, 7.3, 8.1], "r²SCAN+rVV10": [0.34, 0.75, 4.9, 6.3, 7.3], "optB88-vdW": [0.1, 0.65, 5.9, 7.2, 8.1], "RPBE": [0.06, 0.63, 6.2, 7.4, 8.3], "bonds_at_the_saddle": "C–H 1.52 Å", "log10_prefactor": 12.9}, {"step": "CH2CC* + H* → CH3CC*", "times": "14/3", "rev-vdW-DF2": [-0.13, 0.63, 6.2, 7.5, 8.3], "r²SCAN+rVV10": [-0.04, 0.66, 6.0, 7.2, 8.1], "optB88-vdW": [-0.2, 0.65, 6.0, 7.3, 8.2], "RPBE": [-0.21, 0.61, 6.5, 7.7, 8.5], "bonds_at_the_saddle": "C–H 1.61 Å", "log10_prefactor": 13.0}, {"step": "CH3CC* + H* → CH3CCH*", "times": "14/3", "rev-vdW-DF2": [-0.25, 0.81, 5.9, 7.4, 8.5], "r²SCAN+rVV10": [-0.18, 0.96, 4.3, 6.1, 7.4], "optB88-vdW": [-0.28, 0.82, 5.8, 7.3, 8.4], "RPBE": [-0.3, 0.61, 8.1, 9.2, 10.0], "bonds_at_the_saddle": "C–H 1.48 Å", "log10_prefactor": 14.5}, {"step": "CH3CCH* → CH3CCH(g)", "times": "14/3", "rev-vdW-DF2": [3.05, 3.05, -14.2, -8.7, -4.8], "r²SCAN+rVV10": [3.35, 3.35, -17.5, -11.4, -7.1], "optB88-vdW": [2.9, 2.9, -12.7, -7.4, -3.7], "RPBE": [2.11, 2.11, -4.2, -0.4, 2.2], "log10_prefactor": 18.1}, {"step": "CCC* + C* → CCCC*", "times": "17/12", "rev-vdW-DF2": [0.07, 1.35, -1.5, 1.0, 2.8], "r²SCAN+rVV10": [0.18, 1.47, -2.8, 0.0, 1.9], "optB88-vdW": [0.06, 1.36, -1.6, 0.9, 2.7], "RPBE": [0.12, 1.35, -1.5, 1.0, 2.8], "bonds_at_the_saddle": "C–C 1.96 Å", "log10_prefactor": 12.9}]}]}, "competing_reactions": {"fastest_steps_of_each_reactant_and_ligand": {"Ru(EtCp)2*": [{"step": "Ru(EtCp)2* → Ru(cyclo[C(CH2CH2)CHCHCHCH])(EtCp)* + H*", "values": "as above"}, {"step": "Ru(EtCp)2* → Ru(EtCp)2(g)", "rev-vdW-DF2": [1.3, 1.3, 4.1, 6.5, 8.2], "r²SCAN+rVV10": [1.5, 1.5, 1.9, 4.7, 6.6], "optB88-vdW": [1.35, 1.35, 3.5, 6.0, 7.8], "RPBE": [-0.49, 0.0, 13.0, 13.1, 13.1], "log10_prefactor": 17.9}, {"step": "Ru(EtCp)2* → Ru(EtCp)* + (EtCp)*", "rev-vdW-DF2": [-1.84, -6.2, -2.8, -0.4], "r²SCAN+rVV10": [-2.02, 1.97, -6.8, -3.3, -0.8], "optB88-vdW": [-1.7, 1.93, -6.4, -3.0, -0.5], "RPBE": [-1.18, 2.21, -9.4, -5.5, -2.7], "bonds_at_the_saddle": "Ru–C 2.25 Å", "log10_prefactor": 14.0}], "Al(CH3CH(CH2)CH3)3*": [{"step": "Al(CH3CH(CH2)CH3)3* → Al(CH3CH(CH2)CH3)2* + CH3CH(CH2)CH3*", "values": "as above"}, {"step": "Al(CH3CH(CH2)CH3)3* → Al(CH3CH(CH2)CH3)3(g)", "rev-vdW-DF2": [2.67, 2.67, -8.9, -3.8, -0.3], "r²SCAN+rVV10": [3.06, 3.06, -13.0, -7.2, -3.2], "optB88-vdW": [2.66, 2.66, -8.8, -3.8, -0.3], "RPBE": [0.14, 0.14, 13.0, 13.1, 13.1], "log10_prefactor": 19.6}], "(EtCp)*": [{"step": "(EtCp)* → cyclo[C(CH2CH2)CHCHCHCH]* + H*", "rev-vdW-DF2": [-0.24, 0.5, 8.4, 9.1, 9.6], "r²SCAN+rVV10": [-0.39, 0.47, 8.7, 9.4, 9.8], "optB88-vdW": [-0.11, 0.6, 7.3, 8.2, 8.9], "RPBE": [0.03, 0.68, 6.4, 7.5, 8.3], "bonds_at_the_saddle": "C–H 1.55 Å", "log10_prefactor": 13.5}], "CH3CH(CH2)CH3*": [{"step": "CH3CH(CH2)CH3* → CH3C(CH2)CH3* + H*", "values": "as above"}]}, "the_precursor_alone": {"about": "One dose and purge of the precursor on the clean face at 400 °C, in rev-vdW-DF2's simulation.", "gases_given_off_less_taken_up_per_nm2": {"H2(g)": 4.7, "Ru(EtCp)2(g)": -0.52}, "left_on_each_nm2": {"C*": 3.0, "CCCC*": 1.0, "Al*": 0.17, "CCC*": 0.053}, "one_of_its_routes": "Ru(EtCp)2(g) → Ru(s) + 7/2 CCCC* + 9 H2(g)", "steps": [{"step": "Ru(EtCp)2(g) → Ru(EtCp)2*", "values": "as above"}, {"step": "Ru(EtCp)2* → Ru(cyclo[C(CH2CH2)CHCHCHCH])(EtCp)* + H*", "values": "as above"}, {"step": "Ru(cyclo[C(CH2CH2)CHCHCHCH])(EtCp)* → Ru(EtCp)* + cyclo[C(CH2CH2)CHCHCHCH]*", "values": "as above"}, {"step": "Ru(EtCp)* → Ru(cyclo[C(CH2CH2)CHCHCHCH])* + H*", "values": "as above"}, {"step": "Ru(cyclo[C(CH2CH2)CHCHCHCH])* → Ru* + cyclo[C(CH2CH2)CHCHCHCH]*", "values": "as above"}, {"step": "cyclo[C(CH2CH2)CHCHCHCH]* → cyclo[C(CHCH2)CHCHCHCH]* + H*", "times": "2", "values": "as above"}, {"step": "cyclo[C(CHCH2)CHCHCHCH]* → cyclo[C(CHCH)CHCHCHCH]* + H*", "times": "2", "values": "as above"}, {"step": "cyclo[C(CHCH)CHCHCHCH]* → cyclo[C(CHC)CHCHCHCH]* + H*", "times": "2", "values": "as above"}, {"step": "cyclo[C(CHC)CHCHCHCH]* → cyclo[C(CC)CHCHCHCH]* + H*", "times": "2", "values": "as above"}, {"step": "cyclo[C(CC)CHCHCHCH]* → cyclo[C(CC)CCHCHCH]* + H*", "times": "2", "values": "as above"}, {"step": "cyclo[C(CC)CCHCHCH]* → CCHCHCHCCC*", "times": "2", "values": "as above"}, {"step": "CCHCHCHCCC* → CCHCHCHC* + C2*", "times": "2", "values": "as above"}, {"step": "CCHCHCHC* → CCHCHCC* + H*", "times": "2", "rev-vdW-DF2": [0.33, 1.29, 1.2, 3.3, 4.8], "r²SCAN+rVV10": [0.19, 1.18, 2.3, 4.2, 5.6], "optB88-vdW": [0.42, 1.42, -0.3, 2.1, 3.8], "RPBE": [0.56, 1.5, -1.1, 1.4, 3.2], "bonds_at_the_saddle": "C–H 1.53 Å", "log10_prefactor": 14.6}, {"step": "CCHCHCC* → CCHCHC* + C*", "times": "2", "rev-vdW-DF2": [-0.14, 1.22, 0.3, 2.6, 4.1], "r²SCAN+rVV10": [-0.25, 1.09, 1.7, 3.7, 5.1], "optB88-vdW": [-0.09, 1.31, -0.6, 1.8, 3.5], "RPBE": [-0.17, 1.28, -0.3, 2.0, 3.7], "bonds_at_the_saddle": "C–C 2.06 Å", "log10_prefactor": 13.3}, {"step": "CCHCHC* → 2 CHC*", "times": "2", "rev-vdW-DF2": [0.33, 1.13, 2.0, 4.0, 5.4], "r²SCAN+rVV10": [0.19, 1.11, 2.2, 4.2, 5.6], "optB88-vdW": [0.37, 1.22, 1.1, 3.2, 4.8], "RPBE": [0.55, 1.21, 1.1, 3.3, 4.8], "bonds_at_the_saddle": "C–C 2.16 Å", "log10_prefactor": 13.9}, {"step": "CHC* → C2* + H*", "times": "4", "rev-vdW-DF2": [0.3, 1.2, 2.0, 4.0, 5.5], "r²SCAN+rVV10": [0.21, 1.2, 2.0, 4.0, 5.5], "optB88-vdW": [0.31, 1.24, 1.6, 3.7, 5.2], "RPBE": [0.38, 1.21, 2.0, 4.0, 5.5], "bonds_at_the_saddle": "C–H 1.50 Å", "log10_prefactor": 14.6}, {"step": "C2* → 2 C*", "times": "5/2", "rev-vdW-DF2": [-0.73, 1.11, 1.5, 3.5, 4.9], "r²SCAN+rVV10": [-0.88, 1.13, 1.3, 3.4, 4.8], "optB88-vdW": [-0.63, 1.2, 0.5, 2.7, 4.2], "RPBE": [-0.8, 1.32, -0.7, 1.7, 3.4], "bonds_at_the_saddle": "C–C 1.94 Å", "log10_prefactor": 13.3}, {"step": "C2* + C* → CCC*", "times": "7/2", "values": "as above"}, {"step": "CCC* + C* → CCCC*", "times": "7/2", "values": "as above"}, {"step": "2 H* → H2*, with no saddle by assumption", "times": "9", "note": "Many starts of H2* fell apart as they relaxed on the learned potential PET-MAD, so the simulation lets it split and rejoin with no saddle, beside any path that has one. DFT didn't test that.", "reaction_energy_eV": {"rev-vdW-DF2": 0.52, "r²SCAN+rVV10": 0.66, "optB88-vdW": 0.5, "RPBE": 0.49}}, {"step": "H2* → H2(g)", "times": "9", "values": "as above"}, {"step": "Ru* → Ru(s)", "values": "as above"}]}, "by_thermodynamics": {"about": "Each reactant's most favourable overall reaction by itself or with the film, whatever its rate, among the calculated solids and this network's gases, by rev-vdW-DF2's free energy at 300 °C.", "Ru(EtCp)2": {"reaction": "Ru(EtCp)2(g) → Ru(s) + 19/2 C(s) + 9/2 CH4(g)", "electronic energy, and free energy at 200, 300 and 400 °C with each gas at 1 bar, in eV": {"rev-vdW-DF2": [-4.77, -7.06, -7.48, -7.89], "r²SCAN+rVV10": [-4.83, -7.13, -7.55, -7.95], "optB88-vdW": [-4.96, -7.26, -7.68, -8.08], "RPBE": [-3.83, -6.12, -6.54, -6.95]}, "agreement": "The functionals agree on the sign at 300 °C, where they differ by up to 1.14 eV, or 16% of its mean size."}, "Al(CH3CH(CH2)CH3)3": {"reaction": "2 RuAl(s) + Al(CH3CH(CH2)CH3)3(g) → Ru2Al3(s) + 21/4 C(s) + 27/4 CH4(g)", "electronic energy, and free energy at 200, 300 and 400 °C with each gas at 1 bar, in eV": {"rev-vdW-DF2": [-3.47, -7.3, -8.0, -8.69], "r²SCAN+rVV10": [-3.66, -7.48, -8.19, -8.87], "optB88-vdW": [-3.37, -7.19, -7.9, -8.58], "RPBE": [-3.77, -7.59, -8.3, -8.98]}, "agreement": "The functionals agree on the sign at 300 °C, where they differ by up to 0.40 eV, or 5% of its mean size."}}, "decomposition_in_the_gas": {"method": "Single points in Gaussian bases in our DFT code, on PBE0-D3(BJ) structures, for the single steps that a search with the learned potential OrbMol-v2 found likeliest. Saddles have transition-state theory's rates, and bonds that break without one a ceiling, from rejoining at every collision. The rates are for 10 Pa of the vapour in 100 Pa of N2, and are forward ones alone, so less is lost where the products rejoin. Surfaces, chains and routes of several steps aren't counted, and can be far faster. Against 5 measured rates of silanes' and aluminium alkyls' eliminations at high pressure, the rates were off by a mean factor of 18.1 in ωB97M-V, 19.8 in PBE0-D3(BJ) and 86.0 in r²SCAN-D4. As free-energy barriers, in ωB97M-V, 8 differences between them of over 0.2 eV (0.68 on average) were 29% off, and 100% had the right sign. So ωB97M-V missed our pass mark (tenfold, with differences under 50% off and 85% right in sign). No transition metal's rate was checked, nor the slowing at low pressure. These rates aren't in the simulation.", "Ru(EtCp)2": {"fastest_at_400_°C": "Ru(EtCp)2 → Ru(cyclo[C(CH2)CHCHCHCH])(EtCp) + CH3", "log10 of a ceiling on the calculated channels' forward rate per second at 200, 300 and 400 °C": {"ωB97M-V": [-18.3, -11.7, -7.0], "PBE0-D3(BJ)": [-16.8, -10.4, -5.9], "r²SCAN-D4": [-13.3, -7.5, -3.5], "ωB97M(2)": [-18.6, -11.9, -7.2], "CCSD(T)": [-17.8, -11.2, -6.6]}}, "Al(CH3CH(CH2)CH3)3": {"fastest_at_400_°C": "Al(CH3CH(CH2)CH3)3 → AlH(CH3CH(CH2)CH3)2 + CH3C(CH2)CH3", "doubts": ["Some of these results are doubtful; see the notes after them."], "log10 of the calculated channels' forward rate per second at 200, 300 and 400 °C": {"ωB97M-V": [1.4, 3.6, 5.1], "PBE0-D3(BJ)": [2.2, 4.3, 5.7], "r²SCAN-D4": [3.6, 5.4, 6.4], "ωB97M(2)": [1.1, 3.3, 4.9], "CCSD(T)": [1.1, 3.3, 4.9]}, "notes_on_the_results": {"doubts": ["This molecule is one of the check's. At 140 °C and high pressure, ωB97M-V's rate for single molecules is 280 times too fast."]}}}}, "simulated_growth": {"about": "Simulated every 25 °C. Growth is the metal's atoms a nm² in the last cycle, and counts from 0.15. It's unlimited, as in chemical vapour deposition, if it's over 30 or if a dose of the precursor by itself still deposits over a quarter as much after 200 to 1,900 s of it, on the shared steps, which lack any traps or routes that this cycle's add. That deposit may then still be changing, by tenfold or more. What one reactant deposits otherwise is named at about that share, and etching is a net loss of the metal. Such rates assume an endless supply of gas. Self-limited growth needn't be saturated, since the cycle may clear the residues that stop a reactant by itself. A window is where growth is self-limited, the metal's share of the deposit is within 9 at.% of the film's, the precursor doesn't go on depositing with its residues, and no foreign solid is named. One is named only if it's favoured at the end of every dose (in unlimited growth, of the precursor's), among the elements and the incomplete set of compounds, nearly all binary, that were calculated. The face also has to hold over one atom a nm² of each of its foreign elements, even if only in whole ligands, so a solid may be favoured within a window too. Of several, the one that gains most for each of its atoms is named, though another may be more stable. Where the cycles swing, and no solid passes that test in all of them, one that passes it in over half of them is named. All four functionals put every checked deposition from a halide, a carbonyl or RuO4 too far uphill, by about half of its enthalpy's mean size, so a lack of growth, or etching, may be false even where they agree.", "doubt": "The precursor's carbon has no sink in the model's main runs, so any that stays shuts the face, and limits the growth by assumption. A lack of deposition by the precursor alone, or a window's upper end, is therefore no sign that it's stable. In the other limit, if its carbon can also become graphite with no barrier, which may be too easy, the precursor alone first goes on depositing at 225 °C in rev-vdW-DF2. Only bare C atoms and chains become graphite, so any other fragments can jam the face, and delay that by over 100 K.", "rev-vdW-DF2": {"outcomes": {"50 °C": "no growth of RuAl, with solid C favoured", "75 °C": "the cycles deposit an excess of the co-reactant's metal, with solid C favoured", "100 to 150 °C": "no growth of RuAl, with solid C favoured", "175 °C": "the cycles deposit an excess of the co-reactant's metal, with solid C favoured", "200 °C": "no growth of RuAl, with solid C favoured; the co-reactant by itself, from the clean face, goes on depositing its own metal", "225 to 400 °C": "no growth of RuAl, with solid C favoured", "425 °C": "the cycles deposit an excess of the co-reactant's metal, with solid C favoured", "450 °C": "no growth of RuAl, with solid C favoured", "475 to 500 °C": "no growth of RuAl, with solid C favoured; the co-reactant by itself, from the clean face, goes on depositing its own metal", "525 to 650 °C": "the cycles deposit an excess of the co-reactant's metal, with solid C favoured; the co-reactant by itself, from the clean face, goes on depositing its own metal"}, "°C": [100, 150, 200, 250, 300, 350, 400], "Ru in a cycle": [0, 0, 0, 0, 0, 0, 0], "Al in a cycle": [0.046, 0.57, 0.05, 0, 0, 0, 0.34], "Ru from the precursor alone, with no sink for its carbon": [0, 0, 0.016, 0, 0, 0, 0], "Ru from the precursor alone, if its residues can form solids, and its carbon graphite, with no barrier": [0, 0, 0.077, 1.8, 14, 100, 410], "atoms from Al(CH3CH(CH2)CH3)3 alone, in one dose after a long exposure of the clean face": [0.025, 0.017, 0.29, 0, 0, 0, 0], "still_changing_in_the_last_cycle": "50 to 100, 175, 375 and 425 to 575 °C", "where_the_layer_swings_from_cycle_to_cycle_so_that_the_last_ones'_mean_is_given": "200 and 400 °C", "C left in broken ligands by its first dose": [18, 19, 19, 19, 16, 11, 7.2], "at_400_°C_where_the_cycles_give_no_growth": {"left_on_each_nm2": {"Al*": 14, "Al(CH3CH(CH2)CH3)*": 3.1, "CCCC*": 2.5, "CCHC(CC)CC*": 1.2}}}, "r²SCAN+rVV10": {"outcomes": {"50 to 175 °C": "no growth of RuAl, with solid C favoured", "200 °C": "no growth of RuAl, with solid Al4C3 favoured", "225 °C": "the cycles deposit an excess of the co-reactant's metal, with solid C favoured; the co-reactant by itself, from the clean face, goes on depositing its own metal", "250 to 400 °C": "no growth of RuAl, with solid C favoured", "425 °C": "the cycles deposit an excess of the co-reactant's metal, with solid C favoured", "450 to 475 °C": "no growth of RuAl, with solid C favoured", "500 °C": "no growth of RuAl, with solid C favoured; the co-reactant by itself, from the clean face, goes on depositing its own metal", "525 to 650 °C": "the cycles deposit an excess of the co-reactant's metal, with solid C favoured; the co-reactant by itself, from the clean face, goes on depositing its own metal"}, "°C": [100, 150, 200, 250, 300, 350, 400], "Ru in a cycle": [0, 0, 0, 0, 0, 0, 0], "Al in a cycle": [0, 0.064, 0.35, 0.35, 0, 0, 0], "Ru from the precursor alone, with no sink for its carbon": [0, 0, 0, 0.0059, 0, 0, 0], "Ru from the precursor alone, if its residues can form solids, and its carbon graphite, with no barrier": [0, 0, 0, 0.014, 0.37, 3.6, 16], "atoms from Al(CH3CH(CH2)CH3)3 alone, in one dose after a long exposure of the clean face": [0.0073, 0.032, 0.12, 0, 0, 0, 0], "still_changing_in_the_last_cycle": "150, 225 and 450 to 625 °C", "where_the_layer_swings_from_cycle_to_cycle_so_that_the_last_ones'_mean_is_given": "250 and 425 °C", "C left in broken ligands by its first dose": [18, 17, 18, 17, 16, 14, 12], "at_400_°C_where_the_cycles_give_no_growth": {"left_on_each_nm2": {"Al*": 14, "Al(CH3CH(CH2)CH3)*": 3.0, "CCHCHCC*": 2.4, "CCHC(CC)CC*": 0.75}}}, "optB88-vdW": {"outcomes": {"50 °C": "no growth of RuAl, with solid C favoured", "75 °C": "the cycles deposit an excess of the co-reactant's metal, with solid C favoured", "100 °C": "no growth of RuAl, with solid C favoured", "125 to 150 °C": "the cycles deposit an excess of the co-reactant's metal, with solid C favoured", "175 to 225 °C": "no growth of RuAl, with solid C favoured; the co-reactant by itself, from the clean face, goes on depositing its own metal", "250 to 450 °C": "no growth of RuAl, with solid C favoured", "475 to 525 °C": "no growth of RuAl, with solid C favoured; the co-reactant by itself, from the clean face, goes on depositing its own metal", "550 to 650 °C": "the cycles deposit an excess of the co-reactant's metal, with solid C favoured; the co-reactant by itself, from the clean face, goes on depositing its own metal"}, "°C": [100, 150, 200, 250, 300, 350, 400], "Ru in a cycle": [0, 0.007, 0, 0, 0, 0, 0], "Al in a cycle": [0.39, 3.0, 0.47, 0, 0, 0, 0], "Ru from the precursor alone, with no sink for its carbon": [0, 0.014, 0, 0, 0, 0, 0], "Ru from the precursor alone, if its residues can form solids, and its carbon graphite, with no barrier": [0, 0.016, 0.12, 2.5, 17, 160, 780], "atoms from Al(CH3CH(CH2)CH3)3 alone, in one dose after a long exposure of the clean face": [0.026, 0.034, 0.28, 0, 0, 0, 0], "still_changing_in_the_last_cycle": "50 to 100, 150 to 200 and 500 to 550 °C", "where_the_layer_swings_from_cycle_to_cycle_so_that_the_last_ones'_mean_is_given": "225 °C", "C left in broken ligands by its first dose": [9.7, 13, 18, 20, 17, 11, 7.5], "at_400_°C_where_the_cycles_give_no_growth": {"left_on_each_nm2": {"Al*": 14, "CCCC*": 4.3, "Al(CH3CH(CH2)CH3)*": 3.1, "CCHC(CC)CC*": 0.33}}}, "RPBE": {"outcomes": {"50 to 125 °C": "no growth of RuAl", "150 °C": "no growth of RuAl, with solid Al4C3 favoured", "175 °C": "the cycles deposit an excess of the co-reactant's metal, with solid Al4C3 favoured", "200 to 600 °C": "no growth of RuAl, with solid C favoured", "625 to 650 °C": "no growth of RuAl, with solid C favoured; the co-reactant by itself, from the clean face, goes on depositing its own metal"}, "°C": [100, 150, 200, 250, 300, 350, 400], "Ru in a cycle": [0, 0, 0, 0, 0, 0, 0], "Al in a cycle": [0, 0.37, 0.0099, 0.0066, 0.0088, 0.012, 0.025], "Ru from the precursor alone, with no sink for its carbon": [0, 0, 0, 0, 0, 0, 0], "Ru from the precursor alone, if its residues can form solids, and its carbon graphite, with no barrier": [0, 0, 0, 0, 0, 0, 0], "still_changing_in_the_last_cycle": "125, 200, 450 to 500 and 550 to 650 °C", "C left in broken ligands by its first dose": [0, 0, 0, 0, 0, 0, 0], "at_400_°C_where_the_cycles_give_no_growth": {"left_on_each_nm2": {"Al*": 14, "C*": 4.0, "Al(CH3CH(CH2)CH3)*": 1.3}}}, "rev-vdW-DF2, if every adsorbate crowds every other": {"50 to 650 °C": "no growth of RuAl, with solid C favoured"}}, "one_simulated_cycle": {"about": "The mean of the last 25 of the 100 cycles, which swing, of rev-vdW-DF2's simulation at 400 °C, on each nm². Only the largest amounts are given.", "doses": [{"dose": "Ru(EtCp)2", "gases_given_off_less_taken_up": {"H2(g)": 0.02}, "left_after_its_purge": {"Al*": 14, "Al(CH3CH(CH2)CH3)*": 3.1, "CCCC*": 2.5, "CCHC(CC)CC*": 1.2, "CCHCHCC*": 0.29, "CCHCCC*": 0.14}, "change_in_solids": {}}, {"dose": "Al(CH3CH(CH2)CH3)3", "gases_given_off_less_taken_up": {"CH3C(CH2)CH3(g)": 1.0, "H2(g)": 0.49, "Al(CH3CH(CH2)CH3)3(g)": -0.34, "CH3CH(CH3)CH3(g)": 0.0094}, "left_after_its_purge": {"Al*": 14, "Al(CH3CH(CH2)CH3)*": 3.1, "CCCC*": 2.5, "CCHC(CC)CC*": 1.2, "CCHCHCC*": 0.3, "CCHCCC*": 0.14}, "change_in_solids": {"Al(s)": 0.34}}]}, "simulated_window_up_to_400_°C": {"rev-vdW-DF2": "none", "r²SCAN+rVV10": "none", "optB88-vdW": "none", "RPBE": "none", "agreement": "No functional has one.", "rev-vdW-DF2, if every adsorbate crowds every other": "none"}}